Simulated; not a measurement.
{"material": "amorphous SiO₂/largely crystalline HfO₂ with an oxide layer of 75% Tc and 25% Na", "family": "dipole layers between amorphous silica and largely crystalline hafnia", "design": {"dopant": "Na", "codopant": "Tc", "share": 75}, "added_cations_1e14_per_cm2": {"Na": 1.81, "Tc": 5.44}, "method": "Learned potentials made this structure. NEP89 quenched the two films, and PET-MAD relaxed them, and then, with every mass set to 25 u, melted the middle of the stack at 5000 K, held it at 3200 K for 4.5 ps, cooled it to 1400 K in 9 ps and then to 100 K, and relaxed it. r²SCAN at 500 eV (PAW, Γ point, dipole correction) then relaxed it for up to 12 steps, towards 0.12 eV/Å. Atoms tagged 0 stayed where the potentials put them, and those tagged 2 moved as one body. The undoped stacks' and crystalline oxides' values were calculated beforehand in the DFT code, with the same PAW files. A threshold shift is the vacuum step of a blank, which is the same stack with a layer of HfO₂, less this stack's. In trials with Tc alone, no chain of bonds joined the silica to the hafnia in 8 of 11 cells. The shift of such a cell is that of two separate faces with the oxide between them, and not of a bonded gate stack.", "check_against_measurements": "This method missed its check: for six elements, differences between mean shifts were 0.32 V off, where 0.25 was allowed and predicting no change gives 0.44. That supports a large change's direction, and not its size. The other quantities are unchecked. No measured shift was compared for Na. No measured shift was compared for Tc.", "limits": "There is no silicon channel, gate metal or fixed charge, and the layer was put at the interface by hand. The potentials have no explicit long-range electrostatics. PET-MAD's energies favour large dipoles more than r²SCAN's do, so it probably exaggerates differences between layers. The slab's free faces can set its gap. The melt's height is fixed by an assumed volume for each oxide, which the added thickness mostly repeats.", "note": "This is one small glass. Its step scatters from glass to glass by 0.6 to 1.2 V, depending on the layer, so only the mean of many is a prediction. A state's shares are as the DFT code divides it among the atoms, and another division would give other shares.", "zero_of_the_shifts": "The blank only adds HfO₂ to HfO₂, which should shift nothing, yet its vacuum step lies 0.26 ± 0.05 V from that of the stack with no layer, for an unknown cause. So the zero of these shifts is unsure by about that much, and those from the blank were mostly more negative than the measured ones.", "left_out_of_the_mean_because": "the gap was under 0.2 eV", "r2SCAN": {"vacuum_step_hafnia_less_silica_eV": -2.705, "slab_gap_eV": 0.035, "highest_filled_state_shares": {"O": 0.94, "Si": 0.05, "Hf": 0.0, "Tc": 0.0, "Na": 0.01}, "lowest_empty_state_shares": {"O": 0.44, "Si": 0.0, "Hf": 0.04, "Tc": 0.51, "Na": 0.0}, "threshold_shift_V": 0.929, "largest_force_left_eV_per_angstrom": 0.114, "dopants": {"Na": {"effective_coordination_number": 3.54, "oxygen_bond_angstrom": 2.337, "share_of_its_oxygens_on_Si": 0.5, "share_of_its_oxygens_on_Hf": 0.12}, "Tc": {"effective_coordination_number": 4.07, "oxygen_bond_angstrom": 1.74, "share_of_its_oxygens_on_Si": 0.04, "share_of_its_oxygens_on_Hf": 0.56}}, "Si_O_Si_bridges": 46, "oxygens_on_one_Si": 4, "O_O_bonds": 0}, "structure_from_the_learned_potentials": {"cell_angstrom": [10.5, 10.5, 32.0], "elements": "O O Si O Si Si Si O O O O Si O O O O O O O Si O Si O Si O Si Si O O Si O Si O O O O O Si O O Si O Si Si O O Si O O O O Si Si O O O Si O Si O O O O O O O O Si O Si Si O O O O O Hf O O Hf Hf Hf O O Hf O O O O O Hf O O Hf Hf Hf Hf O O O O O Hf O Hf O O O Hf O O O O O O O Hf Hf Hf Hf Hf O Hf Hf O O O O O O Hf O O Hf O O O Hf O O Hf O O O O O Tc Tc O O O O O O Tc O Tc Tc O O O Na O O O O O O O O Na O O Tc", "tags": "101011100100100101101010100100100100001110111010000001001110011101100010112121111111211222211212121111211221211222221111112121111111211112211111111111111111111111111111111111", "positions_angstrom": [[3.674, 1.126, 10.097], [4.858, 1.587, 7.823], [5.097, 7.089, 9.654], [4.294, 5.002, 6.902], [0.394, 0.931, 12.651], [2.723, 1.433, 11.349], [4.033, 7.603, 12.417], [9.667, 4.363, 6.306], [8.791, 8.791, 8.449], [1.281, 0.654, 11.298], [9.619, 6.216, 7.969], [8.195, 3.984, 6.927], [4.316, 6.726, 11.05], [8.882, 0.385, 5.355], [7.023, 5.058, 6.571], [10.364, 3.708, 10.564], [2.601, 3.229, 6.09], [3.431, 0.945, 12.73], [8.052, 2.49, 10.925], [2.325, 1.642, 6.191], [1.288, 5.846, 17.596], [7.65, 1.052, 6.2], [3.614, 10.014, 14.934], [9.894, 7.629, 8.706], [5.435, 8.467, 12.584], [5.708, 5.776, 7.158], [1.197, 8.036, 6.43], [9.695, 6.531, 12.833], [0.794, 8.129, 8.027], [0.125, 5.529, 6.876], [5.964, 8.423, 9.99], [8.999, 10.402, 8.455], [2.305, 1.253, 7.794], [3.383, 6.536, 13.454], [0.942, 1.291, 5.448], [7.701, 0.554, 7.752], [5.988, 5.991, 8.746], [3.509, 1.893, 8.701], [7.043, 10.395, 11.457], [7.81, 7.8, 11.639], [2.377, 5.272, 13.774], [0.524, 9.231, 5.577], [6.593, 8.804, 11.448], [2.846, 10.138, 13.53], [0.498, 2.538, 12.917], [8.339, 3.732, 8.524], [0.981, 3.636, 11.764], [3.242, 3.494, 8.71], [4.696, 9.592, 7.267], [5.389, 7.23, 6.497], [7.774, 2.646, 6.148], [4.857, 0.524, 6.565], [4.173, 8.086, 7.174], [8.314, 5.258, 10.789], [3.883, 7.493, 8.668], [3.593, 0.827, 5.582], [8.746, 3.819, 10.165], [5.263, 9.859, 18.754], [8.983, 6.664, 11.45], [1.544, 5.079, 7.536], [6.196, 0.616, 5.667], [9.325, 0.59, 12.497], [2.38, 2.998, 11.226], [9.968, 7.301, 10.275], [0.556, 6.672, 5.809], [9.186, 0.402, 9.949], [1.451, 5.019, 12.432], [10.387, 0.167, 5.935], [2.803, 8.039, 6.314], [2.924, 4.26, 7.305], [8.324, 0.892, 11.221], [10.269, 0.291, 7.545], [4.961, 2.775, 23.344], [8.395, 1.101, 23.793], [6.08, 4.561, 24.822], [5.069, 9.826, 23.274], [1.805, 6.307, 25.798], [8.973, 4.385, 19.794], [1.204, 0.0, 13.77], [2.432, 1.325, 19.168], [5.317, 3.05, 21.091], [4.894, 9.821, 20.779], [1.045, 1.428, 20.634], [8.448, 7.971, 23.771], [9.49, 1.059, 25.576], [7.141, 3.289, 22.194], [6.532, 8.576, 20.715], [6.078, 1.061, 24.829], [8.276, 2.808, 25.923], [3.134, 8.059, 25.76], [6.968, 6.313, 24.203], [2.901, 10.065, 20.198], [3.056, 4.035, 14.407], [1.805, 9.805, 25.802], [4.088, 8.102, 23.885], [6.968, 2.81, 24.204], [1.132, 2.422, 22.401], [8.274, 6.303, 25.919], [8.313, 9.547, 18.188], [10.279, 8.856, 16.271], [3.057, 0.638, 17.4], [4.152, 7.976, 21.757], [9.492, 4.559, 25.563], [6.846, 3.076, 15.03], [7.619, 5.159, 18.602], [3.13, 1.057, 25.749], [0.053, 2.801, 24.86], [9.768, 6.413, 21.761], [6.968, 9.811, 24.207], [8.497, 4.644, 23.852], [5.009, 6.325, 23.502], [8.274, 9.805, 25.929], [0.052, 6.306, 24.863], [0.052, 9.805, 24.872], [6.078, 8.061, 24.83], [0.765, 4.554, 26.636], [4.101, 4.559, 23.95], [4.052, 1.012, 23.933], [6.611, 8.229, 18.617], [8.907, 4.389, 21.746], [4.578, 10.113, 16.729], [3.685, 4.854, 18.287], [9.49, 8.059, 25.572], [8.405, 7.893, 21.476], [3.132, 4.561, 25.748], [6.196, 4.592, 20.004], [2.606, 9.728, 23.913], [2.515, 6.192, 23.829], [9.253, 5.14, 16.888], [9.254, 4.308, 14.309], [5.302, 6.352, 21.09], [1.395, 8.136, 22.157], [0.765, 1.059, 26.645], [1.597, 10.017, 21.802], [9.57, 2.48, 22.076], [0.276, 0.65, 22.906], [7.283, 6.853, 17.282], [1.804, 2.806, 25.796], [0.764, 8.053, 26.644], [1.986, 5.772, 20.31], [1.238, 6.23, 22.146], [2.869, 1.13, 22.328], [0.549, 4.323, 22.249], [2.495, 2.996, 23.927], [5.603, 1.048, 21.279], [9.906, 9.552, 21.248], [9.04, 0.618, 21.879], [5.694, 6.415, 16.162], [6.15, 4.848, 16.906], [4.196, 4.701, 21.773], [0.581, 3.268, 15.969], [2.911, 8.819, 12.571], [9.224, 0.883, 16.253], [3.857, 2.46, 19.816], [10.277, 4.695, 15.554], [7.145, 6.296, 22.109], [2.09, 4.916, 18.742], [9.699, 10.117, 17.256], [6.209, 0.747, 16.376], [4.613, 2.821, 16.689], [5.205, 6.928, 19.216], [2.634, 2.228, 15.469], [8.079, 6.988, 19.622], [1.087, 5.799, 14.866], [7.754, 9.851, 22.325], [0.461, 0.181, 18.285], [8.399, 1.105, 20.434], [7.307, 2.943, 17.863], [1.476, 3.288, 18.667], [4.016, 6.322, 16.165], [0.26, 8.003, 13.996], [6.195, 6.404, 14.574], [5.49, 8.306, 16.694], [6.273, 2.542, 16.509]]}, "structure_after_r2SCAN": {"cell_angstrom": [10.5, 10.5, 32.0], "elements": "O O Si O Si Si Si O O O O Si O O O O O O O Si O Si O Si O Si Si O O Si O Si O O O O O Si O O Si O Si Si O O Si O O O O Si Si O O O Si O Si O O O O O O O O Si O Si Si O O O O O Hf O O Hf Hf Hf O O Hf O O O O O Hf O O Hf Hf Hf Hf O O O O O Hf O Hf O O O Hf O O O O O O O Hf Hf Hf Hf Hf O Hf Hf O O O O O O Hf O O Hf O O O Hf O O Hf O O O O O Tc Tc O O O O O O Tc O Tc Tc O O O Na O O O O O O O O Na O O Tc", "tags": "101011100100100101101010100100100100001110111010000001001110011101100010112121111111211222211212121111211221211222221111112121111111211112211111111111111111111111111111111111", "positions_angstrom": [[3.67, 1.106, 10.09], [4.858, 1.587, 7.823], [5.105, 7.084, 9.632], [4.294, 5.002, 6.902], [0.359, 0.928, 12.591], [2.692, 1.432, 11.308], [4.001, 7.632, 12.327], [9.667, 4.363, 6.306], [8.791, 8.791, 8.449], [1.249, 0.65, 11.244], [9.619, 6.216, 7.969], [8.195, 3.984, 6.927], [4.331, 6.704, 11.021], [8.882, 0.385, 5.355], [7.023, 5.058, 6.571], [10.327, 3.679, 10.522], [2.601, 3.229, 6.09], [3.361, 0.961, 12.721], [8.007, 2.503, 10.914], [2.325, 1.642, 6.191], [1.389, 6.019, 17.358], [7.65, 1.052, 6.2], [3.55, 9.891, 14.816], [9.894, 7.629, 8.706], [5.39, 8.5, 12.538], [5.708, 5.776, 7.158], [1.197, 8.036, 6.43], [9.646, 6.527, 12.833], [0.794, 8.129, 8.027], [0.125, 5.529, 6.876], [5.968, 8.419, 9.965], [8.999, 10.402, 8.455], [2.305, 1.253, 7.794], [3.319, 6.603, 13.376], [0.942, 1.291, 5.448], [7.701, 0.554, 7.752], [5.988, 5.991, 8.746], [3.509, 1.893, 8.701], [7.016, 10.403, 11.436], [7.783, 7.807, 11.656], [2.369, 5.296, 13.62], [0.524, 9.231, 5.577], [6.573, 8.817, 11.423], [2.782, 10.099, 13.427], [0.512, 2.531, 12.87], [8.339, 3.732, 8.524], [0.958, 3.627, 11.693], [3.242, 3.494, 8.71], [4.696, 9.592, 7.267], [5.389, 7.23, 6.497], [7.774, 2.646, 6.148], [4.857, 0.524, 6.565], [4.173, 8.086, 7.174], [8.3, 5.262, 10.781], [3.883, 7.493, 8.668], [3.593, 0.827, 5.582], [8.712, 3.818, 10.15], [5.344, 9.916, 18.502], [8.949, 6.666, 11.434], [1.544, 5.079, 7.536], [6.196, 0.616, 5.667], [9.288, 0.613, 12.474], [2.358, 2.994, 11.169], [9.949, 7.308, 10.283], [0.556, 6.672, 5.809], [9.172, 0.418, 9.947], [1.401, 5.044, 12.31], [10.387, 0.167, 5.935], [2.803, 8.039, 6.314], [2.924, 4.26, 7.305], [8.285, 0.91, 11.198], [10.269, 0.291, 7.545], [5.074, 2.885, 23.076], [8.521, 1.23, 23.521], [6.205, 4.676, 24.543], [5.2, 9.926, 22.999], [1.93, 6.423, 25.52], [9.066, 4.473, 19.536], [1.151, -0.037, 13.695], [2.496, 1.507, 18.901], [5.414, 3.157, 20.825], [4.991, 9.921, 20.494], [1.122, 1.51, 20.407], [8.558, 8.105, 23.495], [9.615, 1.174, 25.298], [7.257, 3.397, 21.934], [6.622, 8.651, 20.49], [6.203, 1.176, 24.55], [8.401, 2.924, 25.644], [3.26, 8.174, 25.481], [7.093, 6.429, 23.925], [2.994, 10.219, 19.942], [3.072, 4.054, 14.205], [1.93, 9.92, 25.523], [4.207, 8.203, 23.604], [7.094, 2.925, 23.925], [1.245, 2.553, 22.152], [8.399, 6.418, 25.64], [8.392, 9.767, 18.009], [10.311, 9.075, 16.078], [3.154, 0.792, 17.174], [4.212, 8.081, 21.482], [9.617, 4.674, 25.285], [6.755, 3.242, 14.766], [7.722, 5.237, 18.33], [3.256, 1.172, 25.471], [0.179, 2.916, 24.581], [9.864, 6.534, 21.511], [7.094, 9.926, 23.928], [8.624, 4.754, 23.58], [5.144, 6.442, 23.219], [8.399, 9.92, 25.65], [0.178, 6.422, 24.584], [0.177, 9.92, 24.593], [6.203, 8.176, 24.552], [0.89, 4.669, 26.357], [4.229, 4.676, 23.672], [4.184, 1.11, 23.655], [6.77, 8.346, 18.35], [9.002, 4.533, 21.468], [4.614, 10.17, 16.516], [3.796, 5.052, 18.12], [9.616, 8.174, 25.293], [8.527, 8.013, 21.186], [3.258, 4.676, 25.469], [6.3, 4.711, 19.774], [2.741, 9.851, 23.641], [2.648, 6.323, 23.566], [9.326, 5.145, 16.742], [9.317, 4.179, 14.182], [5.425, 6.461, 20.801], [1.41, 8.282, 21.999], [0.89, 1.174, 26.367], [1.714, 10.142, 21.543], [9.682, 2.601, 21.817], [0.389, 0.774, 22.679], [7.445, 6.945, 17.036], [1.929, 2.921, 25.518], [0.889, 8.169, 26.365], [2.085, 6.035, 20.068], [1.327, 6.379, 21.912], [2.977, 1.274, 22.077], [0.66, 4.45, 21.945], [2.604, 3.138, 23.658], [5.696, 1.149, 21.006], [10.052, 9.736, 20.918], [9.185, 0.76, 21.592], [5.822, 6.548, 15.934], [6.227, 4.968, 16.693], [4.295, 4.812, 21.513], [0.689, 3.27, 15.882], [2.866, 8.841, 12.4], [9.13, 1.049, 15.958], [3.944, 2.593, 19.567], [10.328, 4.643, 15.408], [7.281, 6.398, 21.835], [2.193, 5.126, 18.526], [9.712, 10.368, 17.001], [6.09, 0.926, 16.076], [4.569, 3.056, 16.491], [5.359, 7.035, 18.932], [2.677, 2.207, 15.155], [8.229, 7.117, 19.371], [1.092, 5.779, 14.738], [7.882, 10.013, 22.032], [0.485, 0.535, 17.954], [8.49, 1.26, 20.165], [7.299, 3.038, 17.604], [1.567, 3.5, 18.542], [4.145, 6.503, 15.954], [0.212, 8.05, 13.942], [6.304, 6.463, 14.344], [5.725, 8.445, 16.419], [6.208, 2.731, 16.259]]}, "run_times": ["melt and quench of 2 cells with the learned potential PET-MAD, 64 runs (174 atoms): 2,402 to 5,936 s each on 4 vCPUs (AMD EPYC, Intel Xeon).", "r²SCAN relaxation, 128 runs (174 atoms): 200 to 1,229 s each on 16 vCPUs (AMD EPYC, Intel Xeon).", "HSE06 single point, 3 runs (174 atoms): 1,116 to 1,695 s each on 16 vCPUs (Intel Xeon)."]}